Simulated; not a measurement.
{"formula": "CaNbO2N", "space_group": "Pmc2_1", "property": "infrared spectrum", "method": {"name": "r²SCAN, from the harmonic vibrations at Γ and the Born charges", "program": "dft", "known_error": "In our tests of r²SCAN on 200 measured infrared and Raman lines of 41 crystals, half of the frequencies were within 1.6% and nine in ten within 7%, soft ones worst, but no intensity was compared with a measurement."}, "notes": ["By symmetry, the optical modes are 13A2, seen in Raman spectra alone; and 16A1 + 12B1 + 16B2, seen in both Raman and infrared spectra.", "Only a few kinds of bond are examined in naming a mode's motion, so it may also stretch others.", "The lines are at their harmonic, transverse frequencies. Stability away from Γ wasn't calculated. Intensities are areas, averaged over directions and for a mole of the formula as it's written. A relative one has the largest as 100, and is null where symmetry forbids the line. Brackets give the direction of the field that is absorbed. Only the main shares of the kinetic energy are given.", "The remaining notes are on the crystal's structure and ground state.", "The gap in r²SCAN is typically 20 to 30% too narrow, by our tests."], "structure": {"cell": {"a": 7.794, "b": 5.575, "c": 5.719}, "sites": [["Ca", "2a", 0, 0.2376, 0], ["Ca", "2b", 0.5, 0.2525, 0.0872], ["Nb", "4c", 0.2547, 0.2632, 0.5567], ["O", "2a", 0, 0.3345, 0.5433], ["O", "2b", 0.5, 0.1537, 0.4954], ["O", "4c", 0.2035, 0.039, 0.222], ["N", "4c", 0.2965, 0.4602, 0.8126]], "relaxed_in": "r²SCAN", "starting_structure": "a calculated one from the Open Quantum Materials Database"}, "values": {"infrared_active_lines": 44, "strongest_line_cm-1": 735, "its_intensity_km_per_mol": 1579, "total_intensity_km_per_mol": 9982, "highest_polar_longitudinal_frequency_cm-1": 984, "lines": [{"frequency_cm-1": 103, "symmetry": "A1 (∥ c)", "relative_intensity": 9, "raman_active": true, "kinetic_energy": "Ca 65%, O 17%"}, {"frequency_cm-1": 112, "symmetry": "B2 (∥ b)", "relative_intensity": 5, "raman_active": true, "kinetic_energy": "Ca 61%, O 28%"}, {"frequency_cm-1": 115, "symmetry": "A2", "relative_intensity": null, "raman_active": true, "kinetic_energy": "Nb 79%"}, {"frequency_cm-1": 118, "symmetry": "B1 (∥ a)", "relative_intensity": 36, "raman_active": true, "kinetic_energy": "O 48%, Nb 41%"}, {"frequency_cm-1": 128, "symmetry": "A2", "relative_intensity": null, "raman_active": true, "kinetic_energy": "Nb 69%"}, {"frequency_cm-1": 133, "symmetry": "B2 (∥ b)", "relative_intensity": 8, "raman_active": true, "kinetic_energy": "O 46%, Ca 27%"}, {"frequency_cm-1": 136, "symmetry": "B1 (∥ a)", "relative_intensity": 13, "raman_active": true, "kinetic_energy": "Nb 43%, O 24%, Ca 21%"}, {"frequency_cm-1": 142, "symmetry": "A1 (∥ c)", "relative_intensity": 0, "raman_active": true, "kinetic_energy": "Ca 47%, O 31%"}, {"frequency_cm-1": 161, "symmetry": "A2", "relative_intensity": null, "raman_active": true, "kinetic_energy": "Ca 69%, O 27%"}, {"frequency_cm-1": 164, "symmetry": "A1 (∥ c)", "relative_intensity": 0, "raman_active": true, "kinetic_energy": "Ca 43%, O 30%, Nb 23%"}, {"frequency_cm-1": 171, "symmetry": "A2", "relative_intensity": null, "raman_active": true, "kinetic_energy": "Ca 67%, Nb 28%"}, {"frequency_cm-1": 174, "symmetry": "B2 (∥ b)", "relative_intensity": 6, "raman_active": true, "kinetic_energy": "Ca 55%, O 21%, Nb 20%"}, {"frequency_cm-1": 180, "symmetry": "B1 (∥ a)", "relative_intensity": 29, "raman_active": true, "kinetic_energy": "Nb 53%, Ca 23%, O 17%"}, {"frequency_cm-1": 204, "symmetry": "B2 (∥ b)", "relative_intensity": 0, "raman_active": true, "kinetic_energy": "Ca 84%, O 15%"}, {"frequency_cm-1": 214, "symmetry": "B1 (∥ a)", "relative_intensity": 0, "raman_active": true, "kinetic_energy": "Ca 80%"}, {"frequency_cm-1": 216, "symmetry": "A1 (∥ c)", "relative_intensity": 1, "raman_active": true, "kinetic_energy": "Ca 79%"}, {"frequency_cm-1": 232, "symmetry": "B2 (∥ b)", "relative_intensity": 6, "raman_active": true, "kinetic_energy": "Ca 79%"}, {"frequency_cm-1": 232, "symmetry": "B1 (∥ a)", "relative_intensity": 20, "raman_active": true, "kinetic_energy": "N 43%, Ca 24%, O 21%"}, {"frequency_cm-1": 233, "symmetry": "A1 (∥ c)", "relative_intensity": 0, "raman_active": true, "kinetic_energy": "Ca 39%, O 31%, Nb 28%"}, {"frequency_cm-1": 244, "symmetry": "A1 (∥ c)", "relative_intensity": 6, "raman_active": true, "kinetic_energy": "O 36%, Ca 24%, Nb 21%"}, {"frequency_cm-1": 247, "symmetry": "A2", "relative_intensity": null, "raman_active": true, "kinetic_energy": "O 41%, Ca 28%, N 18%"}, {"frequency_cm-1": 261, "symmetry": "B2 (∥ b)", "relative_intensity": 31, "raman_active": true, "kinetic_energy": "Nb 40%, O 39%, Ca 20%"}, {"frequency_cm-1": 262, "symmetry": "A1 (∥ c)", "relative_intensity": 43, "raman_active": true, "kinetic_energy": "O 55%, Nb 29%"}, {"frequency_cm-1": 274, "symmetry": "B1 (∥ a)", "relative_intensity": 16, "raman_active": true, "kinetic_energy": "Nb 56%, N 22%, O 21%"}, {"frequency_cm-1": 275, "symmetry": "A2", "relative_intensity": null, "raman_active": true, "kinetic_energy": "Nb 52%, N 29%, O 16%"}, {"frequency_cm-1": 284, "symmetry": "A1 (∥ c)", "relative_intensity": 0, "raman_active": true, "kinetic_energy": "O 44%, Ca 36%"}, {"frequency_cm-1": 293, "symmetry": "B2 (∥ b)", "relative_intensity": 12, "raman_active": true, "kinetic_energy": "O 42%, Nb 35%, Ca 23%"}, {"frequency_cm-1": 307, "symmetry": "A1 (∥ c)", "relative_intensity": 0, "raman_active": true, "kinetic_energy": "O 59%, N 22%"}, {"frequency_cm-1": 311, "symmetry": "B2 (∥ b)", "relative_intensity": 8, "raman_active": true, "kinetic_energy": "O 53%, N 23%, Nb 17%"}, {"frequency_cm-1": 321, "symmetry": "A1 (∥ c)", "relative_intensity": 45, "raman_active": true, "kinetic_energy": "O 31%, N 28%, Nb 21%"}, {"frequency_cm-1": 329, "symmetry": "B1 (∥ a)", "relative_intensity": 11, "raman_active": true, "kinetic_energy": "N 46%, O 33%"}, {"frequency_cm-1": 339, "symmetry": "A2", "relative_intensity": null, "raman_active": true, "kinetic_energy": "N 40%, Nb 33%, O 22%"}, {"frequency_cm-1": 343, "symmetry": "B2 (∥ b)", "relative_intensity": 0, "raman_active": true, "kinetic_energy": "O 54%, Nb 34%"}, {"frequency_cm-1": 359, "symmetry": "A1 (∥ c)", "relative_intensity": 7, "raman_active": true, "kinetic_energy": "O 60%, N 22%"}, {"frequency_cm-1": 371, "symmetry": "B2 (∥ b)", "relative_intensity": 69, "raman_active": true, "kinetic_energy": "O 48%, Nb 27%, N 21%"}, {"frequency_cm-1": 373, "symmetry": "B1 (∥ a)", "relative_intensity": 2, "raman_active": true, "kinetic_energy": "N 46%, O 38%"}, {"frequency_cm-1": 373, "symmetry": "A2", "relative_intensity": null, "raman_active": true, "kinetic_energy": "N 48%, O 41%"}, {"frequency_cm-1": 385, "symmetry": "B2 (∥ b)", "relative_intensity": 1, "raman_active": true, "kinetic_energy": "O 61%, N 30%"}, {"frequency_cm-1": 396, "symmetry": "A1 (∥ c)", "relative_intensity": 2, "raman_active": true, "kinetic_energy": "O 87%"}, {"frequency_cm-1": 403, "symmetry": "B2 (∥ b)", "relative_intensity": 0, "raman_active": true, "kinetic_energy": "O 60%, Nb 24%"}, {"frequency_cm-1": 442, "symmetry": "A2", "relative_intensity": null, "raman_active": true, "kinetic_energy": "O 69%, N 24%", "motion": "stretches Nb–O"}, {"frequency_cm-1": 456, "symmetry": "B2 (∥ b)", "relative_intensity": 0, "raman_active": true, "kinetic_energy": "O 67%, N 25%"}, {"frequency_cm-1": 463, "symmetry": "A1 (∥ c)", "relative_intensity": 4, "raman_active": true, "kinetic_energy": "O 75%, N 23%"}, {"frequency_cm-1": 481, "symmetry": "A1 (∥ c)", "relative_intensity": 0, "raman_active": true, "kinetic_energy": "N 41%, O 28%, Nb 28%"}, {"frequency_cm-1": 482, "symmetry": "B2 (∥ b)", "relative_intensity": 9, "raman_active": true, "kinetic_energy": "O 68%, N 22%"}, {"frequency_cm-1": 489, "symmetry": "A2", "relative_intensity": null, "raman_active": true, "kinetic_energy": "O 94%", "motion": "stretches Nb–O"}, {"frequency_cm-1": 521, "symmetry": "A2", "relative_intensity": null, "raman_active": true, "kinetic_energy": "O 67%, N 32%", "motion": "stretches Nb–O"}, {"frequency_cm-1": 522, "symmetry": "B1 (∥ a)", "relative_intensity": 0, "raman_active": true, "kinetic_energy": "O 85%", "motion": "stretches Nb–O"}, {"frequency_cm-1": 535, "symmetry": "B1 (∥ a)", "relative_intensity": 45, "raman_active": true, "kinetic_energy": "O 87%", "motion": "stretches Nb–O"}, {"frequency_cm-1": 549, "symmetry": "B2 (∥ b)", "relative_intensity": 38, "raman_active": true, "kinetic_energy": "O 59%, N 40%", "motion": "stretches Nb–O"}, {"frequency_cm-1": 557, "symmetry": "A1 (∥ c)", "relative_intensity": 21, "raman_active": true, "kinetic_energy": "O 86%", "motion": "stretches Nb–O"}, {"frequency_cm-1": 575, "symmetry": "A2", "relative_intensity": null, "raman_active": true, "kinetic_energy": "O 77%, N 18%", "motion": "stretches Nb–O"}, {"frequency_cm-1": 705, "symmetry": "B1 (∥ a)", "relative_intensity": 3, "raman_active": true, "kinetic_energy": "N 77%", "motion": "stretches Nb–N"}, {"frequency_cm-1": 735, "symmetry": "A1 (∥ c)", "relative_intensity": 100, "raman_active": true, "kinetic_energy": "N 84%", "motion": "stretches Nb–N"}, {"frequency_cm-1": 764, "symmetry": "B1 (∥ a)", "relative_intensity": 1, "raman_active": true, "kinetic_energy": "O 87%", "motion": "stretches Nb–O"}, {"frequency_cm-1": 941, "symmetry": "A2", "relative_intensity": null, "raman_active": true, "kinetic_energy": "N 74%, O 25%", "motion": "stretches Nb–N"}, {"frequency_cm-1": 944, "symmetry": "B2 (∥ b)", "relative_intensity": 19, "raman_active": true, "kinetic_energy": "N 85%", "motion": "stretches Nb–N"}]}, "ground_state": {"method": "r²SCAN", "program": "dft", "energy_above_hull_meV_per_atom": 2, "magnetic_order": "none"}, "notes_on_the_results": {"notes": ["The Born charges, as means over directions and each element's atoms, are 2.43 for Ca, 7.11 for Nb, −3.01 for O and −3.52 for N. A line's dipole needn't follow from the mean Born charges, since their principal values run from −5.55 to −1.46 for O and from −6.80 to −1.82 for N."]}, "run_times": {"this_property": ["r²SCAN DFPT Γ-point phonons, permittivity and Born charges with their ground state (20 atoms, 72 k-points, further k-points of its own for the field's response): 54 s on 16 vCPUs (AMD EPYC)."]}}